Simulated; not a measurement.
{"formula": "Ca3MnI8", "space_group": "R-3m", "property": "effective masses", "method": {"name": "r²SCAN+U+rVV10 without spin–orbit coupling or phonons, as the bare bands' conductivity masses, averaged over each edge's carriers at 300 K", "program": "The DFT code and BoltzTraP2 26.3.1", "known_error": "We have no test on magnets, whose masses depend strongly on the functional and the U."}, "notes": ["A carrier's mass is the harmonic mean over directions.", "The distance to the next band is the least at one k-point, among the states within 0.1 eV of the edge.", "The masses are averaged over magnetic domains.", "Spin–orbit coupling on its heavy atoms can change the masses markedly.", "The moments are held in their order, which a real crystal may have lost at 300 K. Another order, even of nearly the same energy, can halve or double a heavy mass.", "These masses can depend strongly on the U, and with the same U two codes differed by a quarter in one of our tests. Real carriers in such a crystal may hop as small polarons, which are left out.", "The remaining notes are on the crystal's structure and ground state.", "In our tests on five chlorides and bromides, the gap in r²SCAN with a U was up to 1.5 eV too narrow.", "With spin–orbit coupling a gap in r²SCAN+U+rVV10 is usually too narrow, so it needn't be nearer the real one than the gap without.", "r²SCAN+U+rVV10 can choose the wrong magnetic order, or give one to a crystal that really has none."], "caution": "The crystal's structure or ground state is in some doubt; see the notes after the results.", "structure": {"cell": {"a": 8.782, "c": 20.956}, "sites": [["Ca", "9d", 0.5, 0, 0.5], ["Mn", "3b", 0, 0, 0.5], ["I", "6c", 0, 0, 0.252], ["I", "18h", 0.1581, 0.8419, 0.5824]], "relaxed_in": "r²SCAN+U+rVV10 (U = 1.7 eV on Mn)", "starting_structure": "a calculated one from the Alexandria database"}, "values": {"electron_mass_mₑ": 0.64, "electron_masses_by_direction_mₑ": {"in the ab plane": 0.47, "along c": 2.2}, "electron_density_of_states_mass_mₑ": 0.7, "effective_density_of_conduction_states_at_300_K_per_cm3": 1.5e+19, "distance_to_the_next_conduction_band_of_its_spin_eV": 0.13, "hole_mass_mₑ": 1.6, "hole_masses_by_direction_mₑ": {"in the ab plane": 1.9, "along c": 1.3}, "hole_density_of_states_mass_mₑ": 2.3, "effective_density_of_valence_states_at_300_K_per_cm3": 8.8e+19, "distance_to_the_next_valence_band_of_its_spin_eV": 0.08}, "ground_state": {"method": "r²SCAN+U+rVV10", "program": "dft", "energy_above_hull_meV_per_atom": 12, "magnetic_order": "antiferromagnetic"}, "notes_on_the_results": {"notes": ["The magnetic cell is twice as large as the crystal's primitive cell. That folds the bands, so the next band can be the same one, brought from another wavevector.", "The remaining notes are on the crystal's structure and ground state.", "The crystal's relaxation began in space group C2/m with 12 atoms in the primitive cell, and ended within 0.03 Å of the higher symmetry of space group R-3m.", "The spins lie 8.6 Å or more apart and hardly couple, so they would be paramagnetic at all but the lowest temperatures.", "The ground state's band edges weren't searched for again with spin–orbit coupling, so its gap with that may be too wide."]}, "run_times": {"this_property": ["r²SCAN+U+rVV10 single point with band energies, 6 runs (24 atoms, 48 k-points, spin-polarised): from 88 s (bands at 13 k-points) to 10 min (bands at 153 k-points) on 16 vCPUs, summing to 33 min.", "BoltzTraP2, band interpolation and Boltzmann transport (24 atoms, 20 bands, 419 irreducible k-points): 13 s on 4 vCPUs (AMD EPYC).", "Together these used 8.7 vCPU-hours."]}}